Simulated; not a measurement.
{"formula": "Ag3OsF8", "space_group": "P2", "property": "band gap", "method": {"name": "HSE06, without phonons or spin–orbit coupling", "program": "dft", "known_error": "In our one test on a magnet of a 4d or 5d metal HSE06's gap was about 2 eV wider than the measured one, and in 44 magnetic insulators of 3d metals it missed by 0.7 eV on average."}, "notes": ["Whether the gap is direct is judged in the zone of the magnetic cell, which is twice as large as the crystal's primitive cell and folds its bands.", "HSE06 with spin–orbit coupling isn't set up here for magnets.", "Spin–orbit coupling, which is left out, may change this gap.", "The remaining notes are on the crystal's structure and ground state.", "The ground state's two gaps alone don't show whether spin–orbit coupling has inverted the bands.", "The magnetic orders were compared without spin–orbit coupling, which is strong on Os, and can change which is lowest.", "r²SCAN+rVV10 can choose the wrong magnetic order, or give one to a crystal that really has none."], "values": {"band_gap_eV": 1.46, "gap_type": "direct", "least_direct_gap_eV": 1.46, "band_gap_with_spin_orbit_eV": null}, "structure": {"cell": {"a": 4.349, "b": 7.516, "c": 5.724, "beta": 108.97}, "sites": [["Ag", "1a", 0, 0, 0], ["Ag", "1b", 0, 0.0546, 0.5], ["Ag", "1c", 0.5, 0.2911, 0], ["Os", "1b", 0, 0.5588, 0.5], ["F", "2e", 0.1032, 0.3714, 0.3129], ["F", "2e", 0.1107, 0.7418, 0.3165], ["F", "2e", 0.4146, 0.5547, 0.7416], ["F", "2e", 0.4933, 0.0478, 0.249]], "relaxed_in": "r²SCAN+rVV10", "starting_structure": "a calculated one from the Alexandria database"}, "ground_state": {"method": "r²SCAN+rVV10", "program": "dft", "energy_above_hull_meV_per_atom": 65, "band_gap_eV": 0.48, "band_gap_with_spin_orbit_eV": 0.25, "magnetic_order": "antiferromagnetic"}, "notes_on_the_results": {"notes": ["The remaining notes are on the crystal's structure and ground state.", "The crystal's relaxation began in space group C222 with 12 atoms in the primitive cell, and didn't keep that symmetry."]}, "run_times": {"this_property": ["HSE06 single point with band energies (24 atoms, 24 k-points, bands at 4 k-points, spin-polarised): 2.1 min on 16 vCPUs (Intel Xeon)."]}}